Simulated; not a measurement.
{"series": "added Cl (4/3 for each (1×1) cell), on bare (110) faces of the class: compound semiconductor", "what_changes": "the material, and with it the slab's cell and thickness", "about": "These values are gathered from the members' own records, and the series may have further members that aren't given here. A pair of members is compared in the methods that have both. The methods disagree on it if two put it in opposite orders, each by more than any stated margin, and it's otherwise too close to tell if one is within that margin. Signs are counted likewise. A percentage is null where the mean size is within the margin. Agreement between methods doesn't show that they're right.", "quantities": [{"quantity": "the mean energy of 1/2 Cl₂(g) → Cl(surface), in eV", "methods_and_checks": ["r²SCAN+rVV10, on the lowest structures that a search on learned potentials and DFT's relaxations found. A mean or a change counts from the starting surface. RPBE, rev-vdW-DF2 and HSE06 are single points on the r²SCAN+rVV10 structures and lattice, and of those only rev-vdW-DF2 has dispersion. The cell keeps the untreated lattice, so a modified layer can be strained. Energies have no zero-point, thermal or spin–orbit terms, and none is a barrier. Against measurements, r²SCAN+rVV10 overbound atoms on metals by a mean 12% of their bonds (28% for halogens), where RPBE erred by 5%, and its shifts of levels were off by 38%. Both missed our marks. No binding energy was checked on a semiconductor."], "members": [{"member": "bare GaAs(110), at 5.9 per nm²", "note": "Back bonds broken in the cell: 8. Added atoms that lie beneath a neighbour: 0. Atoms other than H, N, O, S and halogens that lie over 1.2 Å from the starting places that they best match: 2 As (up to 3.0 Å) and 2 Ga (up to 3.5 Å; 2 lifted by over 1.5 Å, and at most 1.7). New bonds among the surface's own atoms: 4 As–As and 2 As–Ga.", "r²SCAN+rVV10": -2.01, "RPBE": -1.54, "rev-vdW-DF2": -1.84, "HSE06": -1.77}, {"member": "bare InP(110), at 5.4 per nm²", "note": "Back bonds broken in the cell: 8. Added atoms that lie beneath a neighbour: 1. Atoms other than H, N, O, S and halogens that lie over 1.2 Å from the starting places that they best match: 3 In (up to 4.5 Å; 1 lifted by over 1.5 Å, and at most 3.2) and 3 P (up to 6.2 Å). New bonds among the surface's own atoms: 5 P–P.", "r²SCAN+rVV10": -2.04, "RPBE": -1.61, "rev-vdW-DF2": -1.88, "HSE06": -1.8}, {"member": "bare In₀.₅Ga₀.₅As(110), at 5.5 per nm²", "note": "Back bonds broken in the cell: 8. Added atoms that lie beneath a neighbour: 0. Atoms other than H, N, O, S and halogens that lie over 1.2 Å from the starting places that they best match: 2 As (up to 3.1 Å) and 2 In (up to 3.5 Å; 2 lifted by over 1.5 Å, and at most 1.8). New bonds among the surface's own atoms: 4 As–As and 2 As–In.", "r²SCAN+rVV10": -1.96, "RPBE": -1.52, "rev-vdW-DF2": -1.77, "HSE06": -1.72}], "agreement": {"margin": 0.03, "all methods": {"on_each_member's_sign": {"agree": 3, "disagree": 0}, "on_each_pair's_order": {"agree": 1, "disagree": 0, "too_close_to_tell": 2}}, "RPBE against r²SCAN+rVV10": {"on_each_member's_sign": {"agree": 3, "disagree": 0}, "on_each_pair's_order": {"agree": 1, "disagree": 0, "too_close_to_tell": 2}, "mean_difference": 0.447, "mean_absolute_difference_as_percent_of_the_mean_size": 22.3, "mean_absolute_difference_in_changes_between_members_as_percent_of_their_mean_size": 50.0}, "rev-vdW-DF2 against r²SCAN+rVV10": {"on_each_member's_sign": {"agree": 3, "disagree": 0}, "on_each_pair's_order": {"agree": 2, "disagree": 0, "too_close_to_tell": 1}, "mean_difference": 0.173, "mean_absolute_difference_as_percent_of_the_mean_size": 8.7, "mean_absolute_difference_in_changes_between_members_as_percent_of_their_mean_size": 37.5}, "HSE06 against r²SCAN+rVV10": {"on_each_member's_sign": {"agree": 3, "disagree": 0}, "on_each_pair's_order": {"agree": 2, "disagree": 0, "too_close_to_tell": 1}, "mean_difference": 0.24, "mean_absolute_difference_as_percent_of_the_mean_size": 12.0, "mean_absolute_difference_in_changes_between_members_as_percent_of_their_mean_size": 0.0}}}, {"quantity": "the rise of the vacuum level over the slab's inside, in eV", "methods_and_checks": ["r²SCAN+rVV10, on the lowest structures that a search on learned potentials and DFT's relaxations found. A mean or a change counts from the starting surface. RPBE, rev-vdW-DF2 and HSE06 are single points on the r²SCAN+rVV10 structures and lattice, and of those only rev-vdW-DF2 has dispersion. The cell keeps the untreated lattice, so a modified layer can be strained. Energies have no zero-point, thermal or spin–orbit terms, and none is a barrier. Against measurements, r²SCAN+rVV10 overbound atoms on metals by a mean 12% of their bonds (28% for halogens), where RPBE erred by 5%, and its shifts of levels were off by 38%. Both missed our marks. No binding energy was checked on a semiconductor. A rebuilt layer's shift of levels depends on the structure that its search ended in, which all the methods share. In 76 such layers a second search moved it by a mean 22% (0.24 eV) in r²SCAN+rVV10, and by up to 2 eV, with a change of sign. It moved 78 plain overlayers' shifts by a mean 4%, and seven of those by 0.05 to 0.5 eV."], "members": [{"member": "bare GaAs(110), at 5.9 per nm²", "r²SCAN+rVV10": 1.33, "RPBE": 1.36, "rev-vdW-DF2": 1.32, "HSE06": 1.42}, {"member": "bare InP(110), at 5.4 per nm²", "r²SCAN+rVV10": 0.95, "RPBE": 0.92, "rev-vdW-DF2": 0.89, "HSE06": 1.0}, {"member": "bare In₀.₅Ga₀.₅As(110), at 5.5 per nm²", "r²SCAN+rVV10": 1.62, "RPBE": 1.63, "rev-vdW-DF2": 1.59, "HSE06": 1.71}], "agreement": {"margin": 0.03, "all methods": {"on_each_member's_sign": {"agree": 3, "disagree": 0}, "on_each_pair's_order": {"agree": 3, "disagree": 0}}, "RPBE against r²SCAN+rVV10": {"on_each_member's_sign": {"agree": 3, "disagree": 0}, "on_each_pair's_order": {"agree": 3, "disagree": 0}, "mean_difference": 0.00333, "mean_absolute_difference_as_percent_of_the_mean_size": 1.8, "mean_absolute_difference_in_changes_between_members_as_percent_of_their_mean_size": 9.0}, "rev-vdW-DF2 against r²SCAN+rVV10": {"on_each_member's_sign": {"agree": 3, "disagree": 0}, "on_each_pair's_order": {"agree": 3, "disagree": 0}, "mean_difference": -0.0333, "mean_absolute_difference_as_percent_of_the_mean_size": 2.6, "mean_absolute_difference_in_changes_between_members_as_percent_of_their_mean_size": 7.5}, "HSE06 against r²SCAN+rVV10": {"on_each_member's_sign": {"agree": 3, "disagree": 0}, "on_each_pair's_order": {"agree": 3, "disagree": 0}, "mean_difference": 0.0767, "mean_absolute_difference_as_percent_of_the_mean_size": 5.9, "mean_absolute_difference_in_changes_between_members_as_percent_of_their_mean_size": 6.0}}}]}